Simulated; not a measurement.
{"formula": "PuSbI6", "space_group": "C2", "property": "magnetic ground state among collinear orders", "method": {"name": "r²SCAN+rVV10", "program": "dft", "known_error": "On compounds of Ce, Yb and the actinides in our tests, it told rightly whether a magnet has a net moment or is an antiferromagnet in 29 of 41, and gave moments to 30 of 43 that have no magnetic order."}, "notes": ["The moments are spins alone, and a site's is that within a sphere whose radius is about 0.4 of its atom's shortest bond.", "The values with spin–orbit coupling rest on a further run, with no atom moved and the spins started along c. All the others leave it out. A small change in an actinide's spin doesn't show that the coupling matters little.", "A partly filled 5f shell has several states in r²SCAN, and a calculation can end in one that is up to 0.1 eV per atom above the lowest, with another gap and another ranking of the magnetic orders.", "The moments on plutonium are the spins alone, without the orbital moment, which opposes the spin and is usually as large or larger. The real moments on plutonium, and their order, may be quite different, or they may vanish. With five 5f electrons plutonium's real moment is about 1 μB at most, and with six it is zero, so a larger spin here doesn't mean a larger real moment.", "r²SCAN puts the filled 5f levels of plutonium too high and the empty ones too low, so the real gap may be much wider than r²SCAN's, as it was by 1.5 to 2 eV in our tests of three dioxides.", "With spin–orbit coupling a gap in r²SCAN+rVV10 is usually too narrow, so it needn't be nearer the real one than the gap without."], "caution": "Some of these results are doubtful; see the notes after them.", "values": {"magnetic_order": "ferromagnetic", "kind_of_order_is_decided_in_this_method": false, "net_moment_μB_per_formula_unit": 5.0, "magnetisation_T": 0.17, "site_moments_μB": {"Pu": 4.92}, "with_spin_orbit": {"sizes_of_spin_moments_μB": {"Pu": 4.76}, "net_spin_moment_μB_per_formula_unit": 4.87}, "without_it_on_the_same_k_points": {"sizes_of_spin_moments_μB": {"Pu": 4.92}, "net_spin_moment_μB_per_formula_unit": 5.0}, "list_of_orders": [{"order": "spins opposed in none of the Pu–Pu pairs at 7.40 Å and half at 7.52 Å", "energy_meV_per_magnetic_atom": -0.4}, {"order": "spins opposed in all of the Pu–Pu pairs at 7.40 Å and none at 7.52 Å", "energy_meV_per_magnetic_atom": -0.2}, {"order": "spins opposed in all of the Pu–Pu pairs at 7.40 Å and half at 7.52 Å", "energy_meV_per_magnetic_atom": -0.1}, {"order": "parallel spins", "energy_meV_per_magnetic_atom": 0}]}, "structure": {"cell": {"a": 7.574, "b": 13.124, "c": 7.377, "beta": 109.85}, "sites": [["Pu", "2a", 0, 0, 0], ["Sb", "2a", 0, 0.6666, 0], ["I", "4c", 0.2446, 0.83, 0.257], ["I", "4c", 0.2436, 0.6671, 0.7486], ["I", "4c", 0.2468, 0.5037, 0.2524]], "relaxed_in": "r²SCAN+rVV10", "starting_structure": "a calculated one from the Open Quantum Materials Database"}, "ground_state": {"method": "r²SCAN+rVV10", "program": "dft", "energy_above_hull_meV_per_atom": 8}, "notes_on_the_results": {"notes": ["By their coarse meshes of k-points, the list's energies can be several meV off.", "The magnetic order is undecided, since the lowest states are too close to rank with confidence. One of them has opposed spins and no net moment, and the values are for another. The spins lie 7.4 Å or more apart and hardly couple, so they would be paramagnetic at all but the lowest temperatures.", "No state is clearly lower than this one, of those found from six collinear starts. The list's distances and energies, per Pu, are from rougher runs with fewer k-points, on the structure to which parallel spins first relaxed. With the two compared states relaxed and with the full k-points, the best other state lies 0.1 meV per Pu lower. That is so slight that parallel spins are shown by convention. The list leaves out further states, from 0.0 up.", "Parallel spins gain 11.1 meV per Pu by a distortion that changes the crystal's symmetry, to which an opposed order led, and the comparison allows for that. Much of that gain may come from another filling of the f orbitals, and not from the atoms' moves."]}}